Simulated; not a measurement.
{"series": "exchange with a surface group, as the crystal changes (reaction: Ga(CH₃)₃(g) + H* → Ga(CH₃)₂* + CH₄(g); face: (001)-2×2; cover of the other sites: H; at a surface P atom)", "what_changes": "the crystal", "about": "These values are gathered from the members' own records, and the series may have further members that aren't given here. A pair of members is compared in the methods that have both. The methods disagree on it if two put it in opposite orders, each by more than any stated margin, and it's otherwise too close to tell if one is within that margin. Signs are counted likewise. A percentage is null where the mean size is within the margin. Agreement between methods doesn't show that they're right.", "quantities": [{"quantity": "the barrier from the lowest earlier minimum on the surface to the saddle, in eV", "methods_and_checks": ["Plane-wave PAW DFT on slabs in the DFT code, with no zero-point terms. A learned potential proposed the structures, r²SCAN+rVV10 converged them, and any other method is a single point on those. This sort of step hasn't been checked against measurements. Where 17 of our saddles' energies from the gas were set against experiments, mostly for small molecules on silicon and metals, r²SCAN+rVV10 was off by 0.38 eV on average (70% of their mean size), and too low in 16. On the same structures the error was 0.30 eV (55%) in rev-vdW-DF2, 0.28 eV (51%) in RPBE. RPBE has no dispersion term, so can put a state that dispersion binds, as it does a large adsorbed molecule, far too high. The methods' agreement is therefore also counted without it."], "members": [{"member": "GaP", "r²SCAN+rVV10": 0.92, "HSE06-D3(BJ)": 0.96, "rev-vdW-DF2": 0.88, "RPBE": 0.74, "ωB97M-V": 1.23}, {"member": "InP", "r²SCAN+rVV10": 0.96, "HSE06-D3(BJ)": 1.01, "rev-vdW-DF2": 0.91, "RPBE": 0.77, "ωB97M-V": 1.27}, {"member": "In₀.₅Ga₀.₅P", "r²SCAN+rVV10": 0.98, "HSE06-D3(BJ)": 1.02, "rev-vdW-DF2": 0.93, "RPBE": 0.75, "ωB97M-V": 1.29}], "agreement": {"margin": 0.03, "all methods but RPBE": {"on_each_member's_sign": {"agree": 3, "disagree": 0}, "on_each_pair's_order": {"agree": 1, "disagree": 0, "too_close_to_tell": 2}}, "all methods": {"on_each_member's_sign": {"agree": 3, "disagree": 0}, "on_each_pair's_order": {"agree": 0, "disagree": 0, "too_close_to_tell": 3}}, "HSE06-D3(BJ) against r²SCAN+rVV10": {"on_each_member's_sign": {"agree": 3, "disagree": 0}, "on_each_pair's_order": {"agree": 2, "disagree": 0, "too_close_to_tell": 1}, "mean_difference": 0.0433, "mean_absolute_difference_as_percent_of_the_mean_size": 4.5, "mean_absolute_difference_in_changes_between_members_as_percent_of_their_mean_size": 16.7}, "rev-vdW-DF2 against r²SCAN+rVV10": {"on_each_member's_sign": {"agree": 3, "disagree": 0}, "on_each_pair's_order": {"agree": 1, "disagree": 0, "too_close_to_tell": 2}, "mean_difference": -0.0467, "mean_absolute_difference_as_percent_of_the_mean_size": 4.9, "mean_absolute_difference_in_changes_between_members_as_percent_of_their_mean_size": 16.7}, "ωB97M-V against r²SCAN+rVV10": {"on_each_member's_sign": {"agree": 3, "disagree": 0}, "on_each_pair's_order": {"agree": 2, "disagree": 0, "too_close_to_tell": 1}, "mean_difference": 0.31, "mean_absolute_difference_as_percent_of_the_mean_size": 32.5, "mean_absolute_difference_in_changes_between_members_as_percent_of_their_mean_size": 0.0}, "RPBE against r²SCAN+rVV10": {"on_each_member's_sign": {"agree": 3, "disagree": 0}, "on_each_pair's_order": {"agree": 0, "disagree": 0, "too_close_to_tell": 3}, "mean_difference": -0.2, "mean_absolute_difference_as_percent_of_the_mean_size": 21.0, "mean_absolute_difference_in_changes_between_members_as_percent_of_their_mean_size": 83.3}}}, {"quantity": "the largest rise on the whole way from the reactants to the products, any desorption included, in eV", "methods_and_checks": ["Plane-wave PAW DFT on slabs in the DFT code, with no zero-point terms. A learned potential proposed the structures, r²SCAN+rVV10 converged them, and any other method is a single point on those. This sort of step hasn't been checked against measurements. Where 17 of our saddles' energies from the gas were set against experiments, mostly for small molecules on silicon and metals, r²SCAN+rVV10 was off by 0.38 eV on average (70% of their mean size), and too low in 16. On the same structures the error was 0.30 eV (55%) in rev-vdW-DF2, 0.28 eV (51%) in RPBE. RPBE has no dispersion term, so can put a state that dispersion binds, as it does a large adsorbed molecule, far too high. The methods' agreement is therefore also counted without it."], "members": [{"member": "GaP", "r²SCAN+rVV10": 0.92, "HSE06-D3(BJ)": 0.96, "rev-vdW-DF2": 0.88, "RPBE": 0.86, "ωB97M-V": 1.23}, {"member": "InP", "r²SCAN+rVV10": 0.96, "HSE06-D3(BJ)": 1.01, "rev-vdW-DF2": 0.91, "RPBE": 0.77, "ωB97M-V": 1.27}, {"member": "In₀.₅Ga₀.₅P", "r²SCAN+rVV10": 0.98, "HSE06-D3(BJ)": 1.02, "rev-vdW-DF2": 0.93, "RPBE": 0.81, "ωB97M-V": 1.29}], "agreement": {"margin": 0.03, "all methods but RPBE": {"on_each_member's_sign": {"agree": 3, "disagree": 0}, "on_each_pair's_order": {"agree": 1, "disagree": 0, "too_close_to_tell": 2}}, "all methods": {"on_each_member's_sign": {"agree": 3, "disagree": 0}, "on_each_pair's_order": {"agree": 0, "disagree": 2, "too_close_to_tell": 1}}, "HSE06-D3(BJ) against r²SCAN+rVV10": {"on_each_member's_sign": {"agree": 3, "disagree": 0}, "on_each_pair's_order": {"agree": 2, "disagree": 0, "too_close_to_tell": 1}, "mean_difference": 0.0433, "mean_absolute_difference_as_percent_of_the_mean_size": 4.5, "mean_absolute_difference_in_changes_between_members_as_percent_of_their_mean_size": 16.7}, "rev-vdW-DF2 against r²SCAN+rVV10": {"on_each_member's_sign": {"agree": 3, "disagree": 0}, "on_each_pair's_order": {"agree": 1, "disagree": 0, "too_close_to_tell": 2}, "mean_difference": -0.0467, "mean_absolute_difference_as_percent_of_the_mean_size": 4.9, "mean_absolute_difference_in_changes_between_members_as_percent_of_their_mean_size": 16.7}, "ωB97M-V against r²SCAN+rVV10": {"on_each_member's_sign": {"agree": 3, "disagree": 0}, "on_each_pair's_order": {"agree": 2, "disagree": 0, "too_close_to_tell": 1}, "mean_difference": 0.31, "mean_absolute_difference_as_percent_of_the_mean_size": 32.5, "mean_absolute_difference_in_changes_between_members_as_percent_of_their_mean_size": 0.0}, "RPBE against r²SCAN+rVV10": {"on_each_member's_sign": {"agree": 3, "disagree": 0}, "on_each_pair's_order": {"agree": 0, "disagree": 2, "too_close_to_tell": 1}, "mean_difference": -0.14, "mean_absolute_difference_as_percent_of_the_mean_size": 14.7, "mean_absolute_difference_in_changes_between_members_as_percent_of_their_mean_size": 216.7}}}, {"quantity": "the saddle's energy from the gas, in eV", "methods_and_checks": ["Plane-wave PAW DFT on slabs in the DFT code, with no zero-point terms. A learned potential proposed the structures, r²SCAN+rVV10 converged them, and any other method is a single point on those. This sort of step hasn't been checked against measurements. Where 17 of our saddles' energies from the gas were set against experiments, mostly for small molecules on silicon and metals, r²SCAN+rVV10 was off by 0.38 eV on average (70% of their mean size), and too low in 16. On the same structures the error was 0.30 eV (55%) in rev-vdW-DF2, 0.28 eV (51%) in RPBE. RPBE has no dispersion term, so can put a state that dispersion binds, as it does a large adsorbed molecule, far too high. The methods' agreement is therefore also counted without it."], "members": [{"member": "GaP", "r²SCAN+rVV10": 0.02, "HSE06-D3(BJ)": -0.09, "rev-vdW-DF2": 0.11, "RPBE": 0.86, "ωB97M-V": 0.33}, {"member": "InP", "r²SCAN+rVV10": 0.0, "HSE06-D3(BJ)": -0.1, "rev-vdW-DF2": 0.09, "RPBE": 0.78, "ωB97M-V": 0.32}, {"member": "In₀.₅Ga₀.₅P", "r²SCAN+rVV10": -0.01, "HSE06-D3(BJ)": -0.13, "rev-vdW-DF2": 0.07, "RPBE": 0.81, "ωB97M-V": 0.29}], "agreement": {"margin": 0.03, "all methods but RPBE": {"on_each_member's_sign": {"agree": 0, "disagree": 3}, "on_each_pair's_order": {"agree": 0, "disagree": 0, "too_close_to_tell": 3}}, "all methods": {"on_each_member's_sign": {"agree": 0, "disagree": 3}, "on_each_pair's_order": {"agree": 0, "disagree": 0, "too_close_to_tell": 3}}, "HSE06-D3(BJ) against r²SCAN+rVV10": {"on_each_member's_sign": {"agree": 0, "disagree": 0, "too_close_to_tell": 3}, "on_each_pair's_order": {"agree": 0, "disagree": 0, "too_close_to_tell": 3}, "mean_difference": -0.11, "mean_absolute_difference_as_percent_of_the_mean_size": null, "mean_absolute_difference_in_changes_between_members_as_percent_of_their_mean_size": null}, "rev-vdW-DF2 against r²SCAN+rVV10": {"on_each_member's_sign": {"agree": 0, "disagree": 0, "too_close_to_tell": 3}, "on_each_pair's_order": {"agree": 0, "disagree": 0, "too_close_to_tell": 3}, "mean_difference": 0.0867, "mean_absolute_difference_as_percent_of_the_mean_size": null, "mean_absolute_difference_in_changes_between_members_as_percent_of_their_mean_size": null}, "ωB97M-V against r²SCAN+rVV10": {"on_each_member's_sign": {"agree": 0, "disagree": 0, "too_close_to_tell": 3}, "on_each_pair's_order": {"agree": 0, "disagree": 0, "too_close_to_tell": 3}, "mean_difference": 0.31, "mean_absolute_difference_as_percent_of_the_mean_size": null, "mean_absolute_difference_in_changes_between_members_as_percent_of_their_mean_size": null}, "RPBE against r²SCAN+rVV10": {"on_each_member's_sign": {"agree": 0, "disagree": 0, "too_close_to_tell": 3}, "on_each_pair's_order": {"agree": 0, "disagree": 0, "too_close_to_tell": 3}, "mean_difference": 0.813, "mean_absolute_difference_as_percent_of_the_mean_size": null, "mean_absolute_difference_in_changes_between_members_as_percent_of_their_mean_size": null}}}, {"quantity": "the adsorption energy, in eV", "methods_and_checks": ["Plane-wave PAW DFT on slabs in the DFT code, with no zero-point terms. A learned potential proposed the structures, r²SCAN+rVV10 converged them, and any other method is a single point on those. This sort of step hasn't been checked against measurements. Where 17 of our saddles' energies from the gas were set against experiments, mostly for small molecules on silicon and metals, r²SCAN+rVV10 was off by 0.38 eV on average (70% of their mean size), and too low in 16. On the same structures the error was 0.30 eV (55%) in rev-vdW-DF2, 0.28 eV (51%) in RPBE. RPBE has no dispersion term, so can put a state that dispersion binds, as it does a large adsorbed molecule, far too high. The methods' agreement is therefore also counted without it."], "members": [{"member": "GaP", "r²SCAN+rVV10": -0.89, "HSE06-D3(BJ)": -1.06, "rev-vdW-DF2": -0.77, "RPBE": 0.11, "ωB97M-V": -0.9}, {"member": "InP", "r²SCAN+rVV10": -0.96, "HSE06-D3(BJ)": -1.1, "rev-vdW-DF2": -0.81, "RPBE": 0.01, "ωB97M-V": -0.96}, {"member": "In₀.₅Ga₀.₅P", "r²SCAN+rVV10": -0.99, "HSE06-D3(BJ)": -1.15, "rev-vdW-DF2": -0.85, "RPBE": 0.06, "ωB97M-V": -1.0}], "agreement": {"margin": 0.03, "all methods but RPBE": {"on_each_member's_sign": {"agree": 3, "disagree": 0}, "on_each_pair's_order": {"agree": 2, "disagree": 0, "too_close_to_tell": 1}}, "all methods": {"on_each_member's_sign": {"agree": 0, "disagree": 2, "too_close_to_tell": 1}, "on_each_pair's_order": {"agree": 2, "disagree": 1}}, "HSE06-D3(BJ) against r²SCAN+rVV10": {"on_each_member's_sign": {"agree": 3, "disagree": 0}, "on_each_pair's_order": {"agree": 2, "disagree": 0, "too_close_to_tell": 1}, "mean_difference": -0.157, "mean_absolute_difference_as_percent_of_the_mean_size": 16.5, "mean_absolute_difference_in_changes_between_members_as_percent_of_their_mean_size": 30.0}, "rev-vdW-DF2 against r²SCAN+rVV10": {"on_each_member's_sign": {"agree": 3, "disagree": 0}, "on_each_pair's_order": {"agree": 2, "disagree": 0, "too_close_to_tell": 1}, "mean_difference": 0.137, "mean_absolute_difference_as_percent_of_the_mean_size": 14.4, "mean_absolute_difference_in_changes_between_members_as_percent_of_their_mean_size": 30.0}, "ωB97M-V against r²SCAN+rVV10": {"on_each_member's_sign": {"agree": 3, "disagree": 0}, "on_each_pair's_order": {"agree": 2, "disagree": 0, "too_close_to_tell": 1}, "mean_difference": -0.00667, "mean_absolute_difference_as_percent_of_the_mean_size": 0.7, "mean_absolute_difference_in_changes_between_members_as_percent_of_their_mean_size": 10.0}, "RPBE against r²SCAN+rVV10": {"on_each_member's_sign": {"agree": 0, "disagree": 2, "too_close_to_tell": 1}, "on_each_pair's_order": {"agree": 2, "disagree": 0, "too_close_to_tell": 1}, "mean_difference": 1.01, "mean_absolute_difference_as_percent_of_the_mean_size": 106.3, "mean_absolute_difference_in_changes_between_members_as_percent_of_their_mean_size": 80.0}}}, {"quantity": "the reaction energy, in eV", "methods_and_checks": ["Plane-wave PAW DFT on slabs in the DFT code, with no zero-point terms. A learned potential proposed the structures, r²SCAN+rVV10 converged them, and any other method is a single point on those. This sort of step hasn't been checked against measurements. Where 17 of our saddles' energies from the gas were set against experiments, mostly for small molecules on silicon and metals, r²SCAN+rVV10 was off by 0.38 eV on average (70% of their mean size), and too low in 16. On the same structures the error was 0.30 eV (55%) in rev-vdW-DF2, 0.28 eV (51%) in RPBE. RPBE has no dispersion term, so can put a state that dispersion binds, as it does a large adsorbed molecule, far too high. The methods' agreement is therefore also counted without it."], "members": [{"member": "GaP", "r²SCAN+rVV10": -1.37, "HSE06-D3(BJ)": -1.49, "rev-vdW-DF2": -1.31, "RPBE": -0.78, "ωB97M-V": -1.25}, {"member": "InP", "r²SCAN+rVV10": -1.43, "HSE06-D3(BJ)": -1.55, "rev-vdW-DF2": -1.33, "RPBE": -0.94, "ωB97M-V": -1.3}, {"member": "In₀.₅Ga₀.₅P", "r²SCAN+rVV10": -1.55, "HSE06-D3(BJ)": -1.66, "rev-vdW-DF2": -1.47, "RPBE": -0.98, "ωB97M-V": -1.4}], "agreement": {"margin": 0.03, "all methods but RPBE": {"on_each_member's_sign": {"agree": 3, "disagree": 0}, "on_each_pair's_order": {"agree": 2, "disagree": 0, "too_close_to_tell": 1}}, "all methods": {"on_each_member's_sign": {"agree": 3, "disagree": 0}, "on_each_pair's_order": {"agree": 2, "disagree": 0, "too_close_to_tell": 1}}, "HSE06-D3(BJ) against r²SCAN+rVV10": {"on_each_member's_sign": {"agree": 3, "disagree": 0}, "on_each_pair's_order": {"agree": 3, "disagree": 0}, "mean_difference": -0.117, "mean_absolute_difference_as_percent_of_the_mean_size": 8.0, "mean_absolute_difference_in_changes_between_members_as_percent_of_their_mean_size": 5.6}, "rev-vdW-DF2 against r²SCAN+rVV10": {"on_each_member's_sign": {"agree": 3, "disagree": 0}, "on_each_pair's_order": {"agree": 2, "disagree": 0, "too_close_to_tell": 1}, "mean_difference": 0.08, "mean_absolute_difference_as_percent_of_the_mean_size": 5.5, "mean_absolute_difference_in_changes_between_members_as_percent_of_their_mean_size": 22.2}, "ωB97M-V against r²SCAN+rVV10": {"on_each_member's_sign": {"agree": 3, "disagree": 0}, "on_each_pair's_order": {"agree": 3, "disagree": 0}, "mean_difference": 0.133, "mean_absolute_difference_as_percent_of_the_mean_size": 9.2, "mean_absolute_difference_in_changes_between_members_as_percent_of_their_mean_size": 16.7}, "RPBE against r²SCAN+rVV10": {"on_each_member's_sign": {"agree": 3, "disagree": 0}, "on_each_pair's_order": {"agree": 3, "disagree": 0}, "mean_difference": 0.55, "mean_absolute_difference_as_percent_of_the_mean_size": 37.9, "mean_absolute_difference_in_changes_between_members_as_percent_of_their_mean_size": 55.6}}}]}